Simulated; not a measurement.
{"formula": "Be2SeS", "space_group": "I-42d", "property": "doping limits", "method": {"name": "r²SCAN supercells of the charged native defects, at one k-point, corrected for their size, and set against HSE06's band edges", "program": "VASP 6.6.1, with our DFT code for the band edges and the permittivity, and pydefect 0.10.1 for the correction", "known_error": "Where two crystals' limits differed by 0.75 eV or more, the one with the lower value had reached the higher measured carrier density in 26 of 26 p-type pairs, mostly against three oxides, and 36 of 47 n-type ones, and in wide gaps the limits can be too hopeful by 0.7 eV or more."}, "notes": ["The limits are from vacancies of Be, Se and S; interstitial Be, Se and S; the antisites S on Be, Se on Be, Be on S and Be on Se. Net charges are in brackets, with any spin. With its electrons paired, each is taken at its usual charges, or, if it has none, at growing charges of both signs, up to one that is too great for it, and beyond 4 only as far as its ions' full charges lead. Unpaired electrons are tried where one of those states has a level for them. A listed state needn't be the defect's stable one anywhere in the gap, and at a high charge may include carriers that the host traps beside it. The supercell has 64 atoms, and its images lie 10.0 Å apart. There, at one mean-value k-point, away from Γ, VASP relaxed 64 defect structures with PBEsol, and then, with r²SCAN, each defect's best at each charge that it held. A relaxation stops, often at its first step in the second functional, once it is predicted to gain under 4 meV more in the first or 8 meV in the second, and that gain is counted. One that runs out of steps may have up to 50 meV left. The size correction (after Kumagai and Oba) uses a static permittivity of 7.3.", "A limit is the Fermi level at which the first of these native defects costs nothing, and says nothing of whether a dopant dissolves or is shallow.", "The remaining notes are on the crystal's structure and ground state.", "The gap in r²SCAN is typically 20 to 30% too narrow, by our tests."], "caution": "Some of these results are doubtful; see the notes after them.", "structure": {"cell": {"a": 5.015, "c": 10.022}, "sites": [["Be", "8d", 0.268, 0.25, 0.125], ["Se", "4a", 0, 0, 0], ["S", "4b", 0, 0, 0.5]], "relaxed_in": "r²SCAN", "starting_structure": "a calculated one from the Alexandria database"}, "values": {"host_band_gap_eV": 3.7, "p_type_limit_above_valence_band_eV": -0.42, "n_type_limit_below_conduction_band_eV": 0.26, "growth_for_these_limits": "the best for each doping"}, "ground_state": {"method": "r²SCAN", "program": "our DFT code", "energy_above_hull_meV_per_atom": 10, "magnetic_order": "none"}, "notes_on_the_results": {"notes": ["Aligned by the mean electrostatic potential, HSE06's valence-band top lies 0.38 eV below r²SCAN's, and its conduction-band bottom 0.04 eV above r²SCAN's, whose gap is 3.27 eV with the supercell's settings. The chemical potentials are bounded by the crystal's competing phases, calculated in our DFT code with r²SCAN at 0 K. Any lower form of its own formula is ignored. These energies put the crystal 10 meV per atom above its competing phases of other formulas, which is within the functional's error, so it is taken as level with them, which narrows the chemical potentials' range or fixes them.", "p-type limit: −0.42 eV, counted from the valence-band top into the gap, and so inside the band. Only with the Fermi level there would interstitial Be (2+) cost nothing. In a gap this wide, the error in that edge leaves it open whether p-type doping is hindered. This is with chemical potentials, counted from the elements at 0 K, of −1.88 eV for Be, 0.00 eV for Se and −0.57 eV for S, in equilibrium with elemental Se, solid BeS from the Materials Project and solid BeSe from the Materials Project.", "In that growth, with the Fermi level at the valence-band top, the formation energies, in the order in which the donors would pin it, are 0.84 eV for interstitial Be (2+), 0.98 eV for the Se vacancy (2+), 1.03 eV for the S vacancy (2+), 1.57 eV for Se on Be (2+), 4.15 eV for Be on S (4+), 4.58 eV for Be on Se (4+), 2.54 eV for S on Be (2+), 4.20 eV for Be on S (3+, spin 1/2), 4.21 eV for Be on Se (3+, spin 1/2), 2.11 eV for Se on Be (+, spin 1/2), 4.46 eV for Be on S (2+), 4.56 eV for Be on Se (2+), 2.93 eV for the S vacancy (+, spin 1/2), 2.93 eV for the Se vacancy (+, spin 1/2), 2.95 eV for S on Be (+, spin 1/2), 6.67 eV for Be on S (+, spin 1/2) and 6.80 eV for Be on Se (+, spin 1/2). Where a defect costs more at a greater charge, by these energies it never takes that charge with the Fermi level in the gap. Interstitial Be (2+) has 2 S at 2.10 Å, 2 Se at 2.20 Å and 1 Be at 2.50 Å.", "n-type limit: 0.26 eV, counted from the conduction-band bottom into the gap. With the Fermi level there, the Be vacancy (2−) costs nothing. This is with chemical potentials, counted from the elements at 0 K, of 0.00 eV for Be, −1.88 eV for Se and −2.44 eV for S, in equilibrium with elemental Be, solid BeS from the Materials Project and solid BeSe from the Materials Project.", "In that growth, with the Fermi level at the conduction-band bottom, the formation energies, in the order in which the acceptors would pin it, are −0.52 eV for the Be vacancy (2−), 3.99 eV for the Se vacancy (3−, spin 1/2), 4.76 eV for the S vacancy (3−, spin 1/2), 1.59 eV for the Be vacancy (−, spin 1/2), 6.49 eV for Be on S (4−), 5.12 eV for Be on S (3−, spin 1/2), 3.52 eV for the S vacancy (2−), 5.46 eV for Be on Se (3−, spin 1/2), 3.72 eV for the Se vacancy (2−), 7.49 eV for S on Be (4−), 7.54 eV for Be on Se (4−), 4.32 eV for Be on Se (2−), 6.52 eV for S on Be (3−, spin 1/2), 4.50 eV for Be on S (2−), 5.00 eV for S on Be (2−), 5.35 eV for interstitial S (2−), 3.08 eV for the S vacancy (−, spin 1/2), 6.49 eV for interstitial Se (2−), 3.31 eV for the Se vacancy (−, spin 1/2), 4.10 eV for Be on S (−, spin 1/2), 4.14 eV for Be on Se (−, spin 1/2), 6.13 eV for S on Be (−, spin 1/2), 6.15 eV for interstitial S (−, spin 1/2) and 6.79 eV for interstitial Se (−, spin 1/2). Where a defect costs more at a greater charge, by these energies it never takes that charge with the Fermi level in the gap. Around the Be vacancy (2−), its 2 nearest S (at first 2.12 Å away) move about 0.05 Å outwards, and its 2 nearest Se (at first 2.22 Å away) move by under 0.05 Å on average.", "HSE06 often falls short in a gap this wide. DD-RSH-CAM, a hybrid whose exact exchange follows the crystal's screening in r²SCAN, puts the band edges 4.2 eV apart, by our DFT code and without spin–orbit coupling. With its edges in place of HSE06's, the same defects would give a p-type limit of −0.17 eV and an n-type limit of 0.53 eV. In our tests on four oxides and nitrides, published n-type limits lay within about 0.2 eV of DD-RSH-CAM's, and three p-type ones between the two hybrids'.", "S on Be (4+), S on Be (3+), Se on Be (4+) and Se on Be (3+) are left out, since each doesn't hold that charge here, and takes electrons from the valence band or from distant atoms. Whether a defect holds a charge was tested only in PBEsol or r²SCAN, so a state that is left out might be held with the Fermi level between r²SCAN's band edge and HSE06's. The p-type limit lies beyond r²SCAN's own band edge, so such a state could pin the Fermi level sooner. A hole or an electron in a wide orbital that is made of a band's own states is taken to move with that band's edge from r²SCAN to HSE06. The formation energies above include that change, which is 0.04 eV for the S vacancy (3−, spin 1/2)."]}, "run_times": {"this_property": ["Our DFT code, r²SCAN single point (8 atoms, 75 k-points): 5 s on 4 vCPUs (Intel Xeon).", "Our DFT code, HSE06 single point with band energies (8 atoms, 75 k-points, bands at 1 k-point): 10 s on 16 vCPUs (AMD EPYC).", "Our DFT code, r²SCAN single point with band energies (8 atoms, 147 k-points, bands at 4 k-points): 6 s on 4 vCPUs (Intel Xeon).", "Our DFT code, r²SCAN DFPT Γ-point phonons, permittivity and Born charges with their ground state (8 atoms, 75 k-points, further k-points of its own for the field's response): 25 s on 4 vCPUs (AMD EPYC).", "pydefect, finite-size charge corrections, 105 runs: 1 to 4 s each on 4 vCPUs, summing to 4.0 min.", "Our DFT code, r²SCAN DFPT permittivity and Born charges with their ground state (8 atoms, 75 k-points, further k-points of its own for the field's response): 14 s on 4 vCPUs (AMD EPYC).", "Our DFT code, RPA@r²SCAN dielectric matrix at one q-point with its ground state (8 atoms, 9 k-points, 1,131 empty bands, 150 eV screening cutoff): 23 s on 16 vCPUs (Intel Xeon).", "Our DFT code, DD-RSH-CAM single point (8 atoms, 75 k-points): 16 s on 16 vCPUs (Intel Xeon).", "Our DFT code, DD-RSH-CAM's screened stand-in single point with band energies (8 atoms, 75 k-points, bands at 1 k-point): 25 s on 16 vCPUs (Intel Xeon).", "Its runs, timed or not, include those on the perfect crystal, and any on an element, but not those behind its hull of competing phases."]}}